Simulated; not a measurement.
{"formula": "Mg2NiPt", "space_group": "I4/mmm", "property": "plasma frequency and Fermi velocity", "method": {"name": "r²SCAN", "program": "The DFT code and BoltzTraP2 26.3.1", "known_error": "In our tests on 28 metals, its plasma frequencies missed the measured ones by 13% in the median and were mostly too high, most of all in the magnets Fe and FeSn, at 1.7 and 2.6 times the measured."}, "notes": ["BoltzTraP2 interpolated the bands from 301 irreducible k-points. The sums over the Fermi surface are at 300 K, without spin–orbit coupling. The plasma frequency is Drude's, unscreened. All electrons are taken to have one mean free path λ, which isn't calculated. Correlations that make electrons heavier are left out."], "values": {"plasma_frequency_eV": 6.4, "rms_fermi_velocity_1e5_m_per_s": 9.85, "resistivity_times_mean_free_path_1e-16_ohm_m2": 12.1, "lowest_plasma_frequency_eV": 5.81, "highest_plasma_frequency_eV": 7.43, "resistivity_times_mean_free_path_along_best_axis_1e-16_ohm_m2": 8.5, "resistivity_times_mean_free_path_along_worst_axis_1e-16_ohm_m2": 15.4}, "structure": {"cell": {"a": 4.177, "c": 6.701}, "sites": [["Mg", "4d", 0, 0.5, 0.25], ["Ni", "2a", 0, 0, 0], ["Pt", "2b", 0, 0, 0.5]], "relaxed_in": "r²SCAN", "starting_structure": "a calculated one from the Alexandria database"}, "ground_state": {"method": "r²SCAN", "program": "dft", "energy_above_hull_meV_per_atom": 43, "magnetic_order": "none"}, "notes_on_the_results": {"notes": ["The plasma frequency is 5.81 eV in the ab plane and 7.43 along c, with a root mean square of 6.40. On their own k-mesh, these sums have 0.24 states per eV and atom at the Fermi level.", "The resistivity times λ is 15.4 × 10⁻¹⁶ Ω m² in the ab plane and 8.50 along c, with a harmonic mean of 12.1."]}, "run_times": {"this_property": ["r²SCAN single point with band energies, 3 runs (4 atoms, 800 k-points): from 7 s (bands at 126 k-points) to 12 s (bands at 320 k-points) on 4 vCPUs (AMD EPYC), summing to 29 s.", "BoltzTraP2, band interpolation and Boltzmann transport, 2 runs (4 atoms, 4 bands): 9 s (301 irreducible k-points) and 10 s (126 irreducible k-points) on 4 vCPUs (Intel Xeon).", "Together these used 3.2 vCPU-minutes."]}}